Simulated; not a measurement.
{"formula": "ZnO", "space_group": "P6_3mc", "property": "the gap in a hybrid that is tuned to an exact condition in this crystal", "method": {"name": "an optimally tuned hybrid, starting from the crystal as relaxed in r²SCAN", "program": "Our DFT code; Quantum ESPRESSO 7.5 and the patched development version 8.0dev_s227 for the tuning; Wannier90 4.0.3", "run_in": "an optimally tuned hybrid with spin–orbit coupling", "in_general": "It is a PBE-based variant of Wing et al.'s hybrid (arXiv:2012.03278). Exact exchange has a share 1/ε∞ at long range. At short range it is tuned until removing an electron from a valence Wannier function costs its level's depth. Elements beyond Ni bring spin–orbit coupling. On 16 simple solids' measured cells, ours missed measured gaps by 0.13 eV on average, 0.4 at worst, allowing for omitted zero-point motion. Quantum ESPRESSO gives the energies, Wannier90 the function, pydefect the images' term and our DFT code the bands. Our own scripts find the share and the function's level and spread, and take spin–orbit coupling and off-mesh edges from a simpler hybrid.", "caveats": ["With r²SCAN's permittivity in place of a hybrid's, this version's gaps lay 0.1 eV under the published method's on average in 16 solids, and 0.3 eV under at most."]}, "notes": ["The crystal as relaxed in r²SCAN was calculated, with no atom moved, in a hybrid based on PBE whose share of exact exchange changes smoothly with the distance between electrons, from one value to another, and is half-way at 1.3 Å. That distance, set by a range parameter of 0.2 per bohr, is held fixed. Quantum ESPRESSO and Wannier90 tuned the share, and our DFT code gave the bands."], "values": {"band_gap_by_the_optimally_tuned_hybrid_in_eV": 3.22, "excess_of_the_least_direct_gap_over_the_band_gap_by_the_optimally_tuned_hybrid_in_eV": 0, "tuned_share_of_exact_exchange_at_short_range_in_%": 26.9, "spread_of_the_Wannier_function_that_it's_tuned_on_in_Å²": 0.99}, "structure": {"cell": {"a": 3.236, "c": 5.21}, "sites": [["Zn", "2b", "1/3", "2/3", 0], ["O", "2b", "1/3", "2/3", 0.3798]], "relaxed_in": "r²SCAN", "starting_structure": "a measured one from the Crystallography Open Database"}, "notes_on_the_results": {"notes": ["At long range the share is 22.9%, the inverse of the electronic permittivity, which by perturbation theory in r²SCAN is 4.37, the mean of the principal values 4.35, 4.35 and 4.41.", "The share at short range was tuned on a Wannier function of the topmost isolated valence bands (8 per formula unit). Of the functions nearest to O, which make up 78% of the levels near the valence top, it had the highest mean level in a first trial. Its centre is at O, and its spread is 0.99 Å².", "In exact theory, taking an electron out of the highest filled level costs just that level's depth. A solid's bands are too spread out to show whether a hybrid obeys this, so it is asked of the function. In a cell of 48 atoms, with 0.57 eV added for the hole's periodic images, taking the electron out cost 0.08 eV more than the depth at a share of 25%, and 0.09 eV less than the depth at a share of 29%. A straight line through those gives the tuned share, 26.9%. An error of a tenth in the images' term would move that by 1.4 points.", "Band gap in the tuned hybrid, with spin–orbit coupling: 3.22 eV, direct, at Γ. Without the coupling the band gap is 3.23 eV."]}, "run_times": {"this_calculation": ["Our DFT code, r²SCAN DFPT permittivity and Born charges with their ground state (4 atoms, 600 k-points, 1,568-point k-mesh for the field's response in a reduced basis): 1.7 min on 4 vCPUs (Intel Xeon).", "pydefect, image-charge correction: 2 s on 4 vCPUs (AMD EPYC).", "Our DFT code, PBE0 single point with band energies (4 atoms, 405 k-points, bands at 1 k-point): 12 s on 16 vCPUs (Intel Xeon).", "Our DFT code, range-separated hybrid single point (4 atoms, 405 k-points): 23 s on 16 vCPUs (Intel Xeon).", "Our DFT code, r²SCAN+SOC single point with band energies (4 atoms, 144 k-points, with a search for the band edges over many further k-points): 26 s on 4 vCPUs (Intel Xeon).", "Our DFT code, PBE0+SOC single point (4 atoms, 405 k-points): 75 s on 16 vCPUs (Intel Xeon)."]}}